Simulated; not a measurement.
{"formula": "Ag3BiO3", "space_group": "I4_1", "property": "point defect", "of": {"defect": "Bi on Ag's site", "site": ["Ag", "8b", 0.0263, 0.5886, 0.1168]}, "method": {"name": "DD-RSH-CAM supercell at one k-point, with the atoms held where r²SCAN left them after a search in PBEsol, and corrected for its size", "program": "VASP 6.6.1, with our DFT code for the band gap and the permittivities, and pydefect 0.10.1 for the correction"}, "notes": ["Only the nearest neighbours are listed, so longer bonds may be left out.", "In our tests on nine oxides of Zn, Cd or main-group metals, DD-RSH-CAM's gap was always wider than the measured one, by 0.7 eV on average. So this gap may be too wide, and levels may lie nearer one edge or both than is given.", "The remaining notes are on the crystal's structure and ground state.", "r²SCAN puts Cu's and Ag's filled d levels too high, so such a compound's gap is typically 0.8 to 1.5 eV too narrow, and can close."], "caution": "Some of these results are doubtful; see the notes after them.", "structure": {"cell": {"a": 14.276, "c": 8.783}, "sites": [["Ag", "8b", 0.0001, 0.2295, 0], ["Ag", "8b", 0.0263, 0.5886, 0.1168], ["Ag", "8b", 0.054, 0.4095, 0.7849], ["Ag", "8b", 0.0595, 0.9169, 0.2253], ["Ag", "8b", 0.1449, 0.1965, 0.7666], ["Ag", "8b", 0.1492, 0.7158, 0.2464], ["Bi", "8b", 0.0986, 0.7783, 0.6299], ["Bi", "8b", 0.0994, 0.2716, 0.3777], ["O", "8b", 0.0376, 0.9075, 0.6637], ["O", "8b", 0.0354, 0.3994, 0.3377], ["O", "8b", 0.0443, 0.2822, 0.6525], ["O", "8b", 0.0429, 0.7945, 0.3617], ["O", "8b", 0.1254, 0.245, 0.1317], ["O", "8b", 0.1277, 0.7558, 0.8762]], "relaxed_in": "r²SCAN", "starting_structure": "a measured one from the Crystallography Open Database"}, "values": {"host_band_gap_eV": 2.97, "stable_charges": [2, 0, -2], "further_charges_may_be_stable": true, "transition_levels": [{"charges": "+2/0", "above_valence_band_eV": 2.02, "below_conduction_band_eV": 0.95}, {"charges": "0/-2", "above_valence_band_eV": 2.07, "below_conduction_band_eV": 0.9}]}, "ground_state": {"method": "r²SCAN", "program": "our DFT code", "energy_above_hull_meV_per_atom": 3, "magnetic_order": "none"}, "notes_on_the_results": {"notes": ["Charges from +4 to −2 were calculated, in a supercell of 112 atoms whose images lie 11.0 Å apart. There, at one mean-value k-point, away from Γ, VASP relaxed 31 defect structures with PBEsol, and then, with r²SCAN, the best at each charge that the defect held. A relaxation stops, often at its first step in the second functional, once it is predicted to gain under 4 meV more in the first or 8 meV in the second, and that gain is counted. One that runs out of steps may have up to 50 meV left. The size correction (after Kumagai and Oba) uses a static permittivity of 15.0 to 17.0 by axis. Of three sites it is on the one that is lowest at a charge of +4, by 0.35 and 0.47 eV in PBEsol. Its other charges were started only there, and on another site its levels may differ. Of the six sites that Ag has, only three were calculated.", "VASP then ran DD-RSH-CAM on five of the defect's structures and on the perfect cell, with the atoms held. Those are the states that were stable in r²SCAN or might become so, and the hybrid hasn't tested any other charge. The valence-band top is the perfect cell's highest level, moved by r²SCAN's step from its k-point to the true top, and the gap of 3.0 eV is DD-RSH-CAM's by our DFT code. These values leave out spin–orbit coupling, which narrows the ground state's gap by 0.08 eV. DD-RSH-CAM's share of exact exchange falls from 100% at short range to 14% at long range, which is the inverse of the crystal's electronic permittivity, and is half way between at 0.4 Å.", "As the Fermi level rises through the gap, the defect's charge goes from +2 to 0, then −2. (+2/0) lies 2.02 eV above the valence-band top and 0.95 eV below the conduction-band bottom. It takes more than one electron at once (negative U), and there the charge +1 lies 0.19 eV higher. (0/−2) lies 2.07 eV above the valence-band top and 0.90 eV below the conduction-band bottom. It takes more than one electron at once, but there the charge −1 lies 0.04 eV higher, so near that a negative U isn't shown.", "Counting from the valence-band top, the study from r²SCAN's energies, in HSE06's gap of 2.6 eV, has (+2/0) at 1.74 eV; (0/−1) at 1.84 eV; (−1/−2) at 1.88 eV. That puts (+2/0) 0.88 eV, (0/−1) 0.78 eV and (−1/−2) 0.74 eV below HSE06's conduction-band bottom.", "At a charge of +2, it has 4 O at 2.18 to 2.39 Å, where Ag had 2 O at 2.14 Å, and lies 0.9 Å off the site, and one O atom has moved 1.1 Å towards the defect's site. At a charge of 0, it has 3 O at 2.31 to 2.46 Å and 1 Ag at 2.75 Å, where Ag had 2 O at 2.14 Å and 1 Ag at 2.77 Å, and lies 0.9 Å off the site, and one Ag atom has moved 1.1 Å away from the defect's site. At a charge of −2, it has 2 O at 2.35 to 2.42 Å and 3 Ag at 2.77 to 2.83 Å, where Ag had 2 O at 2.14 Å and 2 Ag at 2.64 to 2.77 Å, and lies 0.3 Å off the site, and one O atom has moved 1.2 Å away from the defect's site.", "At a charge of +2, DD-RSH-CAM leaves a force of 1.0 eV/Å, net of any in the perfect cell, on an atom, so that state might gain up to some tenths of an eV by relaxing."], "on_the_method": {"known_error": "This sort of defect wasn't checked systematically, but donors' levels deeper than 0.1 eV were 0.4 eV from measured ones on average, and anion vacancies' 0.2 eV."}}, "run_times": {"this_property": ["Our DFT code, r²SCAN DFPT permittivity and Born charges with their ground state (56 atoms, 3×3×3 k-mesh, further k-points of its own for the field's response): 3.0 min on 16 vCPUs (Intel Xeon).", "Our DFT code, RPA@r²SCAN dielectric matrix at one q-point with its ground state (56 atoms, 1 k-point, 3,733 empty bands, 100 eV screening cutoff): 5.4 min on 16 vCPUs (Intel Xeon).", "Our DFT code, DD-RSH-CAM single point (56 atoms, 2×2×2 k-mesh): 5.8 min on 32 vCPUs (Intel Xeon).", "Our DFT code, DD-RSH-CAM's screened stand-in single point with band energies (56 atoms, 2×2×2 k-mesh, bands at 2 k-points): 7.8 min on 32 vCPUs (Intel Xeon).", "Our DFT code, HSE06 single point with band energies (56 atoms, 2×2×2 k-mesh, bands at 2 k-points): 8.8 min on 32 vCPUs (Intel Xeon).", "Our DFT code, r²SCAN single point with band energies (56 atoms, 24 k-points, bands at 4 k-points): 39 s on 16 vCPUs (Intel Xeon).", "Our DFT code, r²SCAN DFPT Γ-point phonons, permittivity and Born charges with their ground state (56 atoms, 3×3×3 k-mesh, further k-points of its own for the field's response): 21 min on 16 vCPUs (Intel Xeon).", "pydefect, finite-size charge corrections, 31 runs: 2 to 3 s each on 4 vCPUs (AMD EPYC), summing to 66 s.", "Its runs, timed or not, include those on the perfect crystal, and the semilocal search for the defect's structures."]}}